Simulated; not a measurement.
{"formula": "MnTi2Se6", "space_group": "C2/m", "property": "magnetic ground state among collinear orders", "method": {"name": "r²SCAN+rVV10", "program": "dft", "known_error": "On metals of V to Ni other than oxides and halides in our tests, it told rightly whether a magnet has a net moment or is an antiferromagnet in 82 of 96, made strong magnets' net moments 14% too large on average, and gave moments to 13 of 22 that have no magnetic order. Its competing phases and elements may have used any of our builds. Put on one zero, their energies agreed within 0.13 meV per atom in nine of ten, but about one magnetic run in fifty ended in another state."}, "notes": ["The moments are spins alone, and a site's is that within a sphere whose radius is about 0.4 of its atom's shortest bond.", "A label such as Se1 counts that element's sites, in the structure's order.", "The polarisation is averaged over about 0.1 eV.", "Moments that are too large can reverse the polarisation's sign, as they do in iron.", "In our tests, without rVV10, r²SCAN made most magnetic metals' net moments too large, a few by over half. A weak moment can be several times too large, and even a large one may not be real.", "Without a U, r²SCAN+rVV10 can turn an insulating sulfide or selenide with moments into a metal, as r²SCAN did GaV₄S₈ in our tests, though most such metals had no gap in HSE06 either."], "caution": "Some of these results are doubtful; see the notes after them.", "values": {"magnetic_order": "ferromagnetic", "kind_of_order_is_decided_in_this_method": false, "net_moment_μB_per_formula_unit": 3.05, "magnetisation_T": 0.18, "site_moments_μB": {"Mn": 3.21, "Ti": 0.06, "Se1": -0.05, "Se3": -0.1}, "spin_polarisation_at_fermi_level_percent": 66, "list_of_orders": [{"order": "parallel spins", "energy_meV_per_magnetic_atom": 0}, {"order": "spins opposed in none of the Mn–Mn pairs at 3.54 Å, none at 7.01 Å and all at 8.64 Å", "energy_meV_per_magnetic_atom": 3.3}, {"order": "spins opposed in none of the Mn–Mn pairs at 3.54 Å, all at 7.01 Å and all at 8.64 Å", "energy_meV_per_magnetic_atom": 5.2}, {"order": "spins opposed in none of the Mn–Mn pairs at 3.54 Å, all at 7.01 Å and half at 8.64 Å", "energy_meV_per_magnetic_atom": 6.5}, {"order": "spins opposed in all of the Mn–Mn pairs at 3.54 Å, half at 7.01 Å and none at 8.64 Å", "energy_meV_per_magnetic_atom": 29}]}, "structure": {"cell": {"a": 13.556, "b": 3.545, "c": 8.638, "beta": 108.38}, "sites": [["Mn", "2a", 0, 0, 0], ["Ti", "4i", 0.3331, 0, 0.6655], ["Se", "4i", 0.0268, 0, 0.299], ["Se", "4i", 0.3065, 0, 0.3606], ["Se", "4i", 0.3663, 0, 0.9721]], "relaxed_in": "r²SCAN+rVV10", "starting_structure": "a calculated one from the Alexandria database"}, "ground_state": {"method": "r²SCAN+rVV10", "program": "dft", "energy_above_hull_meV_per_atom": 16}, "notes_on_the_results": {"notes": ["By their coarse meshes of k-points, the list's energies can be several meV off.", "The magnetic order is undecided, since the lowest states are too close to rank with confidence. One of them has opposed spins and no net moment, and the values are for another.", "This is the lowest state found from 13 collinear starts. The list's distances and energies, per Mn, are from rougher runs with fewer k-points, on the structure relaxed from parallel spins. With the two compared states relaxed and with the full k-points, the best other state lies 3.5 meV per Mn higher. The list leaves out further states, from +9.5 up."]}}